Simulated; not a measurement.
{"formula": "FeCoGeSi", "space_group": "P2_1", "property": "plasma frequency and Fermi velocity", "method": {"name": "r²SCAN", "program": "The DFT code and BoltzTraP2 26.3.1", "known_error": "In our tests on 28 metals, its plasma frequencies missed the measured ones by 13% in the median and were mostly too high, most of all in the magnets Fe and FeSn, at 1.7 and 2.6 times the measured."}, "notes": ["BoltzTraP2 interpolated the bands from 610 irreducible k-points. The sums over the Fermi surface are at 300 K, without spin–orbit coupling. The plasma frequency is Drude's, unscreened. All electrons are taken to have one mean free path λ, which isn't calculated. Correlations that make electrons heavier are left out.", "These are the figures of the magnetic order that is given, and can change much with that order.", "The remaining notes are on the crystal's structure and ground state.", "r²SCAN puts the magnetic metals Cr, Fe and Co too low in energy beside many of their compounds, so one that has been made can seem unstable, most of all where that element is among its competing phases.", "r²SCAN can give a metal moments that are too large, or that the real one lacks, and can choose the wrong order."], "caution": "The crystal's structure or ground state is in some doubt; see the notes after the results.", "structure": {"cell": {"a": 4.531, "b": 4.489, "c": 4.526, "beta": 90.67}, "sites": [["Fe", "2a", 0.1314, 0, 0.3826], ["Co", "2a", 0.3606, 0.2722, 0.894], ["Ge", "2a", 0.3415, 0.4794, 0.407], ["Si", "2a", 0.1564, 0.7972, 0.914]], "relaxed_in": "r²SCAN", "starting_structure": "a calculated one, made by putting other elements into a structure from the Materials Project or the Crystallography Open Database and relaxing it with the learned potential PET-OMat"}, "values": {"plasma_frequency_eV": 2.45, "rms_fermi_velocity_1e5_m_per_s": 2.98, "resistivity_times_mean_free_path_1e-16_ohm_m2": 26.1, "lowest_plasma_frequency_eV": 2.15, "highest_plasma_frequency_eV": 2.95, "resistivity_times_mean_free_path_along_best_axis_1e-16_ohm_m2": 16.1, "resistivity_times_mean_free_path_along_worst_axis_1e-16_ohm_m2": 39.1, "spin_polarisation_of_current_percent": 55}, "ground_state": {"method": "r²SCAN", "program": "dft", "energy_above_hull_meV_per_atom": 146, "magnetic_order": "ferromagnetic", "kind_of_order_is_decided_in_this_method": false}, "notes_on_the_results": {"notes": ["The plasma frequency is 2.95 eV along b, 2.18 at 20° from the normal to the ab plane and 2.15 at 20° from a, with a root mean square of 2.45.", "The resistivity times λ is 16.1 × 10⁻¹⁶ Ω m² along b, 37.0 at 17° from [10−1] and 39.1 at 17° from [101], with a harmonic mean of 26.1.", "The mean plasma frequency is 2.16 eV for the majority spin and 1.17 eV for the minority spin, which add in squares. In these sums the two spins have 0.16 and 0.14 states per eV and atom, with root-mean-square velocities of 3.59 and 2.07 × 10⁵ m/s. With one relaxation time, the current's spin polarisation is 55%, in favour of the majority spin.", "The remaining notes are on the crystal's structure and ground state.", "The magnetic order is undecided, since the lowest states are too close to rank with confidence."]}, "run_times": {"this_property": ["r²SCAN single point with band energies, 3 runs (8 atoms, 972 k-points, spin-polarised): from 37 s (bands at 226 k-points) to 48 s (bands at 610 k-points) on 16 vCPUs (AMD EPYC), summing to 2.1 min.", "BoltzTraP2, band interpolation and Boltzmann transport, 2 runs (8 atoms, 6 bands): 3 s (226 irreducible k-points) and 4 s (610 irreducible k-points) on 4 vCPUs (Intel Xeon).", "Together these used 34 vCPU-minutes."]}}